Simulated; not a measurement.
{"material": "amorphous Al₀.₅Ti₀.₅O₁.₀₇N₀.₄₆ on GaN", "family": "amorphous insulators on GaN and silicon carbide", "design": {"channel": "GaN", "host": "Ti", "guest": "Al", "share": 0.5, "nitrogen": 0.3}, "what": "one cell of amorphous Al₀.₅Ti₀.₅O₁.₀₇N₀.₄₆", "formula": "Al23Ti23N21O49", "method": "Quenched from the melt with the learned potential PET-MAD, which also gave the vibrations, and relaxed with its cell in r²SCAN (our DFT code). The gap with vibrations is from one snapshot, so its difference from the gap at rest is noisy. A gap is at Γ. It passes over one filled level for every 20 anions, and up to as many empty ones that are spread over fewer than ten atoms. The optical permittivity is from r²SCAN in VASP.", "check_against_measurements": {"summary": "Barriers for holes were compared with 18 photoemission values from three groups, mostly of simple oxides on GaN. A change of insulator within one group's values was 0.63 eV off, against 1.03 eV for predicting no change, but among the metal oxides alone it was hardly better than predicting no change. Barriers for electrons failed the same check (1.6 eV off, no better than no change), and oxynitrides, the interface's own dipole and the other properties are unchecked.", "properties": {"barrier for holes": {"bar": "missed, with an error in a change of 0.63 eV, where 0.5 was allowed and predicting no change gives 1.03", "least_change_taken_as_resolved": "0.65 eV"}}, "failed": {"barrier for electrons": "an error in a change of 1.63 eV, against a bar of 0.50 and 1.60 for predicting no change"}}, "known_limit": "Against 12 measured cases on GaN and SiC, ten of this method's conduction edges were within about 0.8 eV, as often high as low. MgO's was about 3 eV too low, and that of an oxide of Al and Ti 1.5 eV too high. So a change in the barrier for electrons between insulators was no better than predicting none.", "caveats": ["By our own rule, a cell is partly crystallised if its cations' strongest Bragg peak is over half a perfect crystal's. Glassy ones have 0.15 to 0.4 of it, and some lie between.", "The hybrid's gaps of these glasses can miss those of real films by about 2 eV either way. Silica's is 9.9 eV against a measured 8.9 (Afanas'ev and Stesmans, 2000), and MgO's barriers on GaN are 2.3 eV for holes and 0.1 for electrons, against a measured 1.2 and 2.8 (Supardan and colleagues, 2019)."], "quench_ps": 14.4, "partly_crystallised": false, "density_g_cm3": 3.404, "optical_permittivity_zz": 4.873, "gap_ev": {"r2scan": 2.649, "hse06": 3.62, "dielectric_dependent_pbe0": 4.0, "dielectric_dependent_pbe0_with_vibrations": 3.966}, "cations": {"Al": {"anions_around": 4.304, "median_bond_angstrom": 1.83}, "Ti": {"anions_around": 5.261, "median_bond_angstrom": 1.947}}, "largest_force_left_ev_angstrom": 0.056, "structure_from_learned_potential": {"lattice_angstrom": [[11.099, 0.0, 0.0], [0.0, 11.099, 0.0], [0.0, 0.0, 11.099]], "sites_fractional": [["O", 0.9669, 0.5379, 0.426], ["N", 0.5978, 0.2486, 0.5174], ["O", 0.0652, 0.8603, 0.6909], ["O", 0.2387, 0.835, 0.4198], ["Al", 0.1607, 0.8151, 0.5633], ["O", 0.4281, 0.0588, 0.5602], ["N", 0.746, 0.9008, 0.8942], ["Al", 0.9682, 0.6805, 0.3542], ["Ti", 0.0227, 0.1829, 0.9473], ["Al", 0.9141, 0.5254, 0.8048], ["O", 0.1202, 0.8614, 0.1896], ["Al", 0.7412, 0.7285, 0.1512], ["Ti", 0.159, 0.2567, 0.2006], ["N", 0.4153, 0.5725, 0.6408], ["Al", 0.7892, 0.0033, 0.2337], ["O", 0.2861, 0.5349, 0.8559], ["Al", 0.0725, 0.6991, 0.7567], ["Ti", 0.8594, 0.1052, 0.6828], ["Al", 0.7444, 0.0636, 0.9376], ["Al", 0.7337, 0.6391, 0.6246], ["O", 0.9155, 0.6879, 0.7995], ["O", 0.1648, 0.7552, 0.8695], ["O", 0.834, 0.8675, 0.1526], ["O", 0.5455, 0.2208, 0.2856], ["Ti", 0.4709, 0.1677, 0.435], ["Ti", 0.0887, 0.9432, 0.8374], ["O", 0.6602, 0.3255, 0.0668], ["N", 0.2705, 0.1389, 0.1315], ["O", 0.1557, 0.6671, 0.6225], ["O", 0.4994, 0.9261, 0.7464], ["O", 0.1764, 0.0495, 0.424], ["Al", 0.2938, 0.6859, 0.9172], ["O", 0.2994, 0.607, 0.3073], ["Ti", 0.2102, 0.5756, 0.1649], ["Ti", 0.3618, 0.0219, 0.729], ["N", 0.8321, 0.6351, 0.2632], ["Ti", 0.4232, 0.4265, 0.8207], ["Ti", 0.3547, 0.1956, 0.978], ["N", 0.6345, 0.7186, 0.7326], ["O", 0.9848, 0.863, 0.953], ["O", 0.7905, 0.2745, 0.6768], ["N", 0.8546, 0.3378, 0.4425], ["O", 0.309, 0.866, 0.6293], ["N", 0.1982, 0.4606, 0.4938], ["O", 0.4258, 0.7307, 0.8471], ["Al", 0.8561, 0.7832, 0.9143], ["Ti", 0.305, 0.4552, 0.3636], ["O", 0.4919, 0.1298, 0.0663], ["O", 0.5523, 0.5203, 0.9028], ["O", 0.5394, 0.3609, 0.7103], ["N", 0.9692, 0.0286, 0.2601], ["Ti", 0.6725, 0.9206, 0.7507], ["Ti", 0.3861, 0.91, 0.4748], ["Ti", 0.9996, 0.9328, 0.1131], ["Ti", 0.2529, 0.5252, 0.641], ["O", 0.7693, 0.7427, 0.5087], ["Ti", 0.0375, 0.3875, 0.4744], ["N", 0.985, 0.089, 0.7896], ["O", 0.4141, 0.8816, 0.1381], ["N", 0.771, 0.1711, 0.2803], ["O", 0.6772, 0.4292, 0.313], ["Al", 0.5396, 0.4329, 0.0393], ["Al", 0.7859, 0.3987, 0.5798], ["O", 0.0712, 0.5182, 0.7763], ["Al", 0.1529, 0.4506, 0.9004], ["O", 0.434, 0.0169, 0.3417], ["O", 0.6657, 0.5086, 0.5502], ["N", 0.5955, 0.7059, 0.2833], ["N", 0.6088, 0.7278, 0.041], ["N", 0.4127, 0.3495, 0.9697], ["N", 0.1525, 0.2828, 0.8897], ["O", 0.0714, 0.2856, 0.6069], ["O", 0.8434, 0.5208, 0.6658], ["O", 0.5028, 0.5227, 0.1604], ["Al", 0.1746, 0.2566, 0.7301], ["Al", 0.6279, 0.1862, 0.151], ["Al", 0.6322, 0.229, 0.6847], ["Ti", 0.9181, 0.1678, 0.3659], ["N", 0.0983, 0.5327, 0.0298], ["O", 0.2288, 0.1301, 0.6517], ["Al", 0.5629, 0.5407, 0.3044], ["Ti", 0.4684, 0.7487, 0.6711], ["O", 0.406, 0.1503, 0.8241], ["Al", 0.6468, 0.794, 0.4119], ["O", 0.7044, 0.056, 0.0954], ["Al", 0.8191, 0.3387, 0.0319], ["O", 0.8447, 0.6718, 0.0277], ["O", 0.0609, 0.6359, 0.227], ["O", 0.9037, 0.0744, 0.5067], ["Al", 0.6843, 0.2769, 0.3757], ["Ti", 0.8374, 0.476, 0.3119], ["O", 0.4703, 0.4683, 0.4153], ["Al", 0.5178, 0.4538, 0.5703], ["O", 0.331, 0.2583, 0.4301], ["N", 0.689, 0.0994, 0.7761], ["Ti", 0.3992, 0.0358, 0.1765], ["O", 0.2907, 0.3678, 0.7079], ["O", 0.3246, 0.6642, 0.0707], ["O", 0.2448, 0.984, 0.8435], ["O", 0.7404, 0.9228, 0.3722], ["Ti", 0.1924, 0.1885, 0.495], ["O", 0.8468, 0.1938, 0.9687], ["O", 0.0785, 0.0448, 0.0088], ["O", 0.0329, 0.2623, 0.1013], ["Al", 0.5729, 0.6806, 0.8877], ["Ti", 0.9549, 0.5676, 0.1006], ["Al", 0.8542, 0.8993, 0.4938], ["N", 0.0789, 0.2626, 0.366], ["N", 0.0006, 0.8232, 0.44], ["O", 0.87, 0.4448, 0.9284], ["Ti", 0.0986, 0.9236, 0.3426], ["O", 0.8807, 0.42, 0.1604], ["N", 0.2329, 0.4086, 0.2119], ["N", 0.5124, 0.8088, 0.5106], ["O", 0.8056, 0.9377, 0.6437], ["Ti", 0.4834, 0.7227, 0.1443]]}, "structure_after_r2scan": {"lattice_angstrom": [[11.083, 0.175, -0.247], [0.175, 11.052, 0.108], [-0.247, 0.108, 11.159]], "sites_fractional": [["O", 0.9601, 0.5415, 0.4249], ["N", 0.6055, 0.2295, 0.5136], ["O", 0.0595, 0.86, 0.6869], ["O", 0.236, 0.8255, 0.4241], ["Al", 0.1566, 0.8145, 0.5643], ["O", 0.4189, 0.0599, 0.5606], ["N", 0.7484, 0.9017, 0.8945], ["Al", 0.9646, 0.6831, 0.3484], ["Ti", 0.0252, 0.1792, 0.9345], ["Al", 0.9149, 0.5232, 0.8148], ["O", 0.1238, 0.863, 0.1945], ["Al", 0.7549, 0.7374, 0.1345], ["Ti", 0.1486, 0.2608, 0.1952], ["N", 0.4135, 0.5769, 0.6429], ["Al", 0.7929, 0.0026, 0.2321], ["O", 0.2896, 0.5358, 0.8586], ["Al", 0.0679, 0.6932, 0.7519], ["Ti", 0.8584, 0.101, 0.6768], ["Al", 0.7432, 0.0642, 0.9371], ["Al", 0.7328, 0.639, 0.6299], ["O", 0.9139, 0.6882, 0.7968], ["O", 0.1621, 0.7516, 0.8639], ["O", 0.8446, 0.8715, 0.149], ["O", 0.5422, 0.2134, 0.283], ["Ti", 0.4723, 0.1607, 0.4364], ["Ti", 0.0941, 0.9324, 0.8368], ["O", 0.6737, 0.3234, 0.0706], ["N", 0.2683, 0.1501, 0.1353], ["O", 0.1503, 0.6653, 0.6222], ["O", 0.4999, 0.9254, 0.7494], ["O", 0.1816, 0.0431, 0.429], ["Al", 0.2972, 0.6864, 0.9155], ["O", 0.3031, 0.6005, 0.3043], ["Ti", 0.2097, 0.5833, 0.1648], ["Ti", 0.3583, 0.0197, 0.7321], ["N", 0.8208, 0.6455, 0.2632], ["Ti", 0.4321, 0.4335, 0.8182], ["Ti", 0.3507, 0.2055, 0.9762], ["N", 0.6359, 0.7161, 0.7389], ["O", 0.9904, 0.8641, 0.9549], ["O", 0.7927, 0.2704, 0.6749], ["N", 0.858, 0.338, 0.4448], ["O", 0.3055, 0.8668, 0.6308], ["N", 0.1964, 0.4647, 0.4883], ["O", 0.4269, 0.7316, 0.8493], ["Al", 0.8646, 0.7855, 0.9095], ["Ti", 0.2996, 0.446, 0.3638], ["O", 0.4893, 0.1346, 0.0685], ["O", 0.5614, 0.5214, 0.9044], ["O", 0.54, 0.3615, 0.7025], ["N", 0.9719, 0.0329, 0.2574], ["Ti", 0.6721, 0.9248, 0.7491], ["Ti", 0.3777, 0.9095, 0.4752], ["Ti", 0.0045, 0.9394, 0.1109], ["Ti", 0.2538, 0.5264, 0.6348], ["O", 0.7647, 0.7426, 0.5133], ["Ti", 0.0371, 0.3877, 0.4685], ["N", 0.9872, 0.0863, 0.7847], ["O", 0.4133, 0.8918, 0.1371], ["N", 0.7704, 0.172, 0.2793], ["O", 0.6702, 0.4289, 0.3163], ["Al", 0.5509, 0.433, 0.0402], ["Al", 0.792, 0.3991, 0.5814], ["O", 0.0695, 0.5171, 0.7792], ["Al", 0.1605, 0.451, 0.9021], ["O", 0.4334, 0.0123, 0.3459], ["O", 0.6653, 0.5103, 0.551], ["N", 0.564, 0.7032, 0.2975], ["N", 0.6098, 0.7312, 0.0493], ["N", 0.4237, 0.3514, 0.9631], ["N", 0.1618, 0.2808, 0.8912], ["O", 0.0803, 0.2916, 0.6036], ["O", 0.8425, 0.5163, 0.6744], ["O", 0.5004, 0.5192, 0.156], ["Al", 0.1847, 0.2609, 0.7307], ["Al", 0.6298, 0.1874, 0.1507], ["Al", 0.6339, 0.2295, 0.6791], ["Ti", 0.916, 0.171, 0.3695], ["N", 0.1005, 0.5336, 0.0275], ["O", 0.2278, 0.1296, 0.6561], ["Al", 0.5467, 0.5375, 0.3053], ["Ti", 0.4709, 0.7526, 0.675], ["O", 0.3958, 0.1458, 0.8312], ["Al", 0.6388, 0.7937, 0.4113], ["O", 0.7055, 0.0571, 0.0936], ["Al", 0.8436, 0.3248, 0.0461], ["O", 0.8507, 0.6731, 0.0214], ["O", 0.0559, 0.6345, 0.224], ["O", 0.9047, 0.0711, 0.5057], ["Al", 0.679, 0.2732, 0.3741], ["Ti", 0.8261, 0.4856, 0.3144], ["O", 0.4667, 0.4593, 0.4188], ["Al", 0.5168, 0.4655, 0.5719], ["O", 0.3295, 0.2574, 0.428], ["N", 0.6858, 0.0992, 0.7748], ["Ti", 0.4022, 0.0458, 0.18], ["O", 0.2953, 0.3718, 0.7095], ["O", 0.3198, 0.6725, 0.0714], ["O", 0.2475, 0.9715, 0.8435], ["O", 0.7369, 0.9183, 0.365], ["Ti", 0.1977, 0.1851, 0.4945], ["O", 0.8494, 0.1848, 0.9632], ["O", 0.0865, 0.0461, 0.0069], ["O", 0.0152, 0.2689, 0.0873], ["Al", 0.5772, 0.6836, 0.8949], ["Ti", 0.9585, 0.5589, 0.0975], ["Al", 0.8495, 0.8932, 0.494], ["N", 0.0789, 0.2602, 0.3632], ["N", 0.9976, 0.8229, 0.4378], ["O", 0.8781, 0.442, 0.9408], ["Ti", 0.0962, 0.9238, 0.3442], ["O", 0.881, 0.4236, 0.1739], ["N", 0.2249, 0.4079, 0.21], ["N", 0.5118, 0.8137, 0.5186], ["O", 0.7994, 0.9384, 0.6392], ["Ti", 0.48, 0.7292, 0.1474]]}, "run_times": ["r²SCAN and HSE06 on the channel's crystal in our DFT code (4 atoms): 11 s on 16 vCPUs (Intel Xeon).", "melt, quench and vibrations of the glass with PET-MAD, 6 runs (116 atoms): 3,328 to 3,561 s each on 4 vCPUs (AMD EPYC).", "r²SCAN relaxation of the glass in our DFT code, 6 runs (116 atoms): 139 to 421 s each on 16 vCPUs (AMD EPYC, Intel Xeon).", "levels of the glass in our DFT code, once with HSE06 and twice with dielectric-dependent PBE0, 6 runs (116 atoms): 267 to 682 s each on 16 vCPUs (AMD EPYC, Intel Xeon).", "melt and quench of the insulator on the channel with PET-MAD, 10 runs (302 atoms): 737 to 1,775 s each on 16 vCPUs (AMD EPYC, Intel Xeon).", "r²SCAN relaxation of the stack in our DFT code, 10 runs (392 atoms): 481 to 1,069 s each on 16 vCPUs (Intel Xeon)."]}